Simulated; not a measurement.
{"formula": "Tm2Mn12P7", "space_group": "P-6", "property": "magnetic ground state among collinear orders", "method": {"name": "r²SCAN", "program": "our DFT code", "known_error": "On metals of V to Ni other than oxides and halides in our tests, it told rightly whether a magnet has a net moment or is an antiferromagnet in 82 of 96, made strong magnets' net moments 14% too large on average, and gave moments to 13 of 22 that have no magnetic order. Its competing phases and elements may have used any of our builds. Put on one zero, their energies agreed within 0.13 meV per atom in nine of ten, but about one magnetic run in fifty ended in another state."}, "notes": ["The moments are spins alone, and a site's is that within a sphere whose radius is about 0.4 of its atom's shortest bond.", "A label such as Mn1 counts that element's sites, in the structure's order.", "Tm is calculated as trivalent, with its 4f electrons held in the core, so their moment and levels are left out. Its PAW file is pslibrary's, regenerated with an added f projector that was set by agreement with VASP.", "Plain r²SCAN's moments in the antiferromagnetic metals that we tested were about right where the measured ones are large, but 1 to 2 μB too high where those are about 2 μB or less. Plain r²SCAN also gives moments, small or large, to many metals that have no magnetic order.", "r²SCAN's large moments on Mn made several metals' volumes over 5% too large in our tests."], "caution": "Some of these results are doubtful; see the notes after them.", "values": {"magnetic_order_without_4f_moments": "antiferromagnetic", "kind_of_order_is_decided_in_this_method": true, "net_moment_without_4f_moments_μB_per_formula_unit": 0.0, "site_moments_without_4f_moments_μB": {"Mn1": [2.98, -2.98, 2.93, -2.93], "Mn2": [2.78, -2.78], "Mn3": [2.83, -2.83, 2.75, -2.75], "Mn4": [3.7, -3.7, 3.65, -3.65], "P1": [0.05, -0.05]}, "list_of_orders": [{"order": "the ground state's order (spins opposed in none of the Mn2–Mn3 pairs at 2.63 Å, 1/3 of the Mn1–Mn3 pairs at 2.65 Å, all of the Mn1–Mn2 pairs at 2.67 Å and all of the Mn3–Mn4 pairs at 2.78 Å)", "energy_meV_per_magnetic_atom": -98}, {"order": "spins opposed in none of the Mn2–Mn3 pairs at 2.63 Å, none of the Mn1–Mn3 pairs at 2.65 Å, 2/3 of the Mn1–Mn2 pairs at 2.67 Å and all of the Mn3–Mn4 pairs at 2.78 Å", "energy_meV_per_magnetic_atom": -96}, {"order": "spins opposed in none of the Mn2–Mn3 pairs at 2.63 Å, all of the Mn1–Mn3 pairs at 2.65 Å, all of the Mn1–Mn2 pairs at 2.67 Å and all of the Mn3–Mn4 pairs at 2.78 Å", "energy_meV_per_magnetic_atom": -62}, {"order": "spins opposed in all of the Mn2–Mn3 pairs at 2.63 Å, none of the Mn1–Mn3 pairs at 2.65 Å, all of the Mn1–Mn2 pairs at 2.67 Å and none of the Mn3–Mn4 pairs at 2.78 Å", "energy_meV_per_magnetic_atom": -18.6}, {"order": "parallel spins", "energy_meV_per_magnetic_atom": 0}]}, "structure": {"cell": {"a": 9.599, "c": 3.645}, "sites": [["Tm", "1a", 0, 0, 0], ["Tm", "1d", "1/3", "2/3", 0.5], ["Mn", "3j", 0.0991, 0.3822, 0], ["Mn", "3j", 0.391, 0.2183, 0], ["Mn", "3k", 0.0518, 0.7652, 0.5], ["Mn", "3k", 0.5345, 0.1038, 0.5], ["P", "1e", "2/3", "1/3", 0], ["P", "3j", 0.0849, 0.6208, 0], ["P", "3k", 0.2465, 0.0443, 0.5]], "relaxed_in": "r²SCAN", "starting_structure": "a calculated one from the Materials Project"}, "ground_state": {"method": "r²SCAN", "program": "our DFT code", "energy_above_hull_meV_per_atom": 0}, "notes_on_the_results": {"notes": ["By their coarse meshes of k-points, the list's energies can be several meV off.", "Spins are opposed in 1/3 of the Mn1–Mn3 pairs at 2.66 Å and in all of the Mn1–Mn2 pairs at 2.68 Å.", "This is the lowest state found from 99 collinear starts. The list's distances and energies, per Mn, are from rougher runs with fewer k-points, on one structure close to the final one. With the two compared states relaxed and with the full k-points, this state lies 68 meV per Mn below parallel spins. The list leaves out further states, from −54 up.", "By our own fit to the orders' energies, the couplings compete. So a non-collinear order, which this search leaves out, is likely to be lower.", "In its magnetic order, a distortion strains the crystal by up to 0.3% and shifts atoms by up to 0.04 Å, which is averaged out in the structure that is given."]}}